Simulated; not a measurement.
{"formula": "Cr2SiO4", "space_group": "Fddd", "property": "relaxed structure and ground state", "method": {"name": "optB86b-vdW", "program": "VASP 6.6.1", "in_general": "The crystal is relaxed with density functional theory in VASP, a plane-wave PAW code, using optB86b-vdW, a nonlocal van der Waals functional, with spin. DFT starts from a learned potential's guess (PET-MAD or PET-OMat) where that lies near the starting structure, and from the starting structure too where the guess goes far. A few collinear magnetic orders are tried wherever a moment survives, and the relaxation keeps the starting symmetry unless such an order lowers it. All this is at 0 K, for perfectly ordered crystals, without zero-point energy, spin–orbit coupling or a Hubbard U. VASP gives the energies, forces and stresses, and our own optimiser moves the atoms and the cell, with the stress corrected for the finite cutoff.", "caveats": ["This functional's exchange is a GGA's, which makes a magnetic insulator's gap far too narrow, or closes it. In our test rev-vdW-DF2 gave NiCl₂ 1.0 eV, where HSE06 gave 4.2."]}, "notes": ["This functional's exchange is a GGA's, which makes a magnetic insulator's gap far too narrow, or closes it. In our test rev-vdW-DF2 gave NiCl₂ 1.0 eV, where HSE06 gave 4.2."], "values": {"volume_Å3_per_atom": 10.81, "density_g_per_cm3": 4.3, "formation_energy_eV_per_atom": -2.079, "band_gap_eV": 1.72, "least_direct_gap_eV": 1.75, "magnetic_order": "antiferromagnetic", "net_spin_moment_μB_per_formula_unit": 0.0, "largest_atomic_spin_moment_μB": 2.61}, "structure": {"origin_choice": 2, "cell": {"a": 5.728, "b": 9.569, "c": 11.046}, "sites": [["Cr", "16f", 0.125, 0.4995, 0.125], ["Si", "8a", 0.125, 0.125, 0.125], ["O", "32h", 0.0462, 0.2684, 0.4508]], "relaxed_in": "optB86b-vdW", "starting_structure": "a measured one from the Crystallography Open Database", "before_relaxation": {"space_group": "Fddd", "origin_choice": 2, "cell": {"a": 5.701, "b": 9.585, "c": 11.165}, "sites": [["Cr", "16f", 0.125, 0.4815, 0.125], ["Si", "8a", 0.125, 0.125, 0.125], ["O", "32h", 0.0434, 0.2696, 0.4516]]}}, "measured": ["Measured at an unlisted temperature: a = 5.701 Å, b = 9.585 Å and c = 11.165 Å (Miletich et al., Physics and Chemistry of Minerals, 1999; COD 9006641). The relaxed volume is 0.8% smaller. In the measured cell, the relaxed fractional coordinates put every atom within 0.18 Å of its measured place."], "notes_on_the_results": {"notes": ["Relaxed Cr₂SiO₄: space group Fddd, 14 atoms in the primitive cell, 10.81 Å³ per atom, 4.30 g/cm³", "Neighbours: Cr has 6 O (2 at 1.98, 2 at 2.07 and 2 at 2.87 Å) and 1 Cr at 2.40 Å [CrO₄ square, angles 80 to 101°; 2 more O at 3.03 Å]. Si has 4 O at 1.64 Å [SiO₄ tetrahedron, angles 103 to 119°]. O has 1 Si at 1.64 Å and 3 Cr (1 at 1.98, 1 at 2.07 and 1 at 2.87 Å). The shortest Cr–Si distance is 3.11 Å and Si–Si 3.92 Å.", "Formation energy: −2.079 eV per atom, from antiferromagnetic bcc Cr (space group Im-3m), Si (space group Fd-3m) and O₂ molecules.", "Magnetism: antiferromagnetic, with no net moment. Spins are opposed in all of the Cr–Cr pairs at 2.40 Å and in all at 3.11 Å. The spins form alternating (011) layers, 1.8 Å apart. The moments within atomic spheres, whose radii are about 0.4 of each atom's shortest bond and so grow with it, are Cr ±2.61 μB.", "This is the lowest state found from 19 collinear starts. On one structure close to the final one, rougher runs with fewer k-points give the states these energies in meV per Cr, by the share of Cr–Cr pairs that are opposed: this order (all at 2.40 Å, all at 3.11 Å and all at 3.73 Å), −461; all at 2.40 Å, half at 3.11 Å and all at 3.73 Å, −454; all at 2.40 Å, half at 3.11 Å and none at 3.73 Å, −450; all at 2.40 Å, 1/4 at 3.11 Å and half at 3.73 Å, −446; parallel, 0. With each relaxed and with the full k-points, this state lies 331 meV per Cr below parallel spins. The list leaves out further states, from −443 up.", "Band gap (optB86b-vdW): 1.72 eV, indirect, from Γ to a point near k = (0.31, 0.49, 0.64). The least direct gap is 1.75 eV, at Γ. Here k is in the reciprocal axes of the conventional cell."]}, "run_times": {"this_calculation": ["VASP, optB86b-vdW single point, 14 runs (14 atoms, spin-polarised): from 81 s (4×4×4 k-mesh, light settings) to 8.4 min (192 k-points) on 16 vCPUs, summing to 46 min.", "VASP, optB86b-vdW single point, 10 runs (28 atoms, spin-polarised, light settings): from 2.6 min (32 k-points) to 5.7 min (48 k-points) on 32 vCPUs, summing to 41 min.", "The learned potential PET-OMat, finite-difference Hessian to precondition DFT's relaxation, 3 runs: from 9 s to 13 s (both of those: 14 atoms) on 4 vCPUs, summing to 32 s.", "VASP, optB86b-vdW relaxation, 2 runs (14 atoms, spin-polarised): 7.9 min (4×4×4 k-mesh, 4 steps) and 9.2 min (32 k-points, 6 steps) on 16 vCPUs (AMD EPYC).", "VASP, optB86b-vdW relaxation (28 atoms, 16 k-points, spin-polarised, 7 steps): 16 min on 32 vCPUs (AMD EPYC).", "VASP, optB86b-vdW single point with band energies (14 atoms, 135 k-points, bands at 94 k-points, spin-polarised): 6.1 min on 16 vCPUs (AMD EPYC).", "Together these used 49 vCPU-hours."]}}